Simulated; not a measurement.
{"formula": "NaSbP2S6", "space_group": "P2_1", "property": "Mössbauer parameters", "of": {"nucleus": "121Sb"}, "method": {"name": "r²SCAN", "program": "dft", "known_error": "In our tests its isomer shifts missed 16 measured ones by 0.5 mm/s on average, and its quadrupole couplings missed 83 measured ones of various elements, three of them Sb's, by 10% in the median."}, "notes": ["The parameters are for atoms at rest. Velocities are for the γ ray of 37.13 keV. The coupling is eQVzz, for the ground level's tabulated quadrupole moment Q of −543 mb (Stone, IAEA, INDC(NDS)-0833, 2021).", "The isomer shift is against InSb, from the density at the nucleus by a straight line that is fitted to the measured shifts of 16 sites. In our tests that line put InSb itself at +0.47 mm/s, and not at zero. How well it ranks similar crystals hasn't been tested.", "Spin–orbit coupling is left out, which can move the gradients at and beside Sb. In our tests it moved some heavy elements' by next to nothing, and Bi's in Bi₂Se₃ by over half.", "The remaining notes are on the crystal's structure and ground state.", "The gap in r²SCAN is typically 20 to 30% too narrow, by our tests.", "With spin–orbit coupling a gap in r²SCAN is usually too narrow, so it needn't be nearer the real one than the gap without."], "caution": "The crystal's structure or ground state is in some doubt; see the notes after the results.", "structure": {"cell": {"a": 6.549, "b": 7.71, "c": 9.41, "beta": 92.62}, "sites": [["Na", "2a", 0.1883, 0, 0.0081], ["Sb", "2a", 0.3212, 0.7017, 0.4801], ["P", "2a", 0.1911, 0.2905, 0.3151], ["P", "2a", 0.3149, 0.5007, 0.1788], ["S", "2a", 0.0685, 0.7016, 0.7748], ["S", "2a", 0.1027, 0.6887, 0.1935], ["S", "2a", 0.159, 0.4057, 0.5131], ["S", "2a", 0.3765, 0.3974, -0.0047], ["S", "2a", 0.4083, 0.0976, 0.3245], ["S", "2a", 0.4341, 0.0771, 0.6943]], "relaxed_in": "r²SCAN", "starting_structure": "a calculated one from the Materials Project"}, "values": {"sites": {"Sb": {"isomer_shift_mm_per_s": -6.46, "quadrupole_coupling_mm_per_s": 7.98, "Vzz_1e21_V_per_m2": -18.2, "asymmetry": 0.1, "Vzz_axis": "at 44° to its shortest bond (to S)"}}}, "ground_state": {"method": "r²SCAN", "program": "dft", "energy_above_hull_meV_per_atom": 5, "magnetic_order": "none"}, "notes_on_the_results": {"notes": ["By Löwdin's projections, Sb's valence shell holds 1.89 s and 2.28 p electrons, of which the p orbital along the axis of Vzz holds 0.87 electrons, and the two across it 0.71 each on average. These counts move charge from anions to cations, so they compare only between sites with like neighbours, and to about 0.03 electron. In our tests an imbalance of under 0.2 electron followed the gradient poorly. In a few test crystals an s electron was worth about −19 mm/s of shift, and a p electron +1.", "The remaining notes are on the crystal's structure and ground state.", "The crystal lies 5 meV per atom above another structure of this formula, one from the Materials Project in space group P2_1/c."]}, "run_times": {"this_property": ["r²SCAN single point with electric field gradients (20 atoms, 80 k-points): 12 s on 16 vCPUs (AMD EPYC).", "r²SCAN single point (20 atoms, 80 k-points): 10 s on 16 vCPUs (AMD EPYC).", "Together these used 5.9 vCPU-minutes."]}}